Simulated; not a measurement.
{"formula": "Sr3RhSb3", "space_group": "C2/m", "property": "Mössbauer parameters", "of": {"nucleus": "121Sb"}, "method": {"name": "r²SCAN+rVV10", "program": "dft", "known_error": "In our tests its isomer shifts missed 16 measured ones by 0.5 mm/s on average, and its quadrupole couplings missed 83 measured ones of various elements, three of them Sb's, by 10% in the median."}, "notes": ["The parameters are for atoms at rest. Velocities are for the γ ray of 37.13 keV. The coupling is eQVzz, for the ground level's tabulated quadrupole moment Q of −543 mb (Stone, IAEA, INDC(NDS)-0833, 2021). A site's number counts its element's sites in the structure's order.", "The isomer shift is against InSb, from the density at the nucleus by a straight line that is fitted to the measured shifts of 16 sites. In our tests that line put InSb itself at +0.47 mm/s, and not at zero. How well it ranks similar crystals hasn't been tested.", "Spin–orbit coupling is left out, which can move the gradients at and beside Sb. In our tests it moved some heavy elements' by next to nothing, and Bi's in Bi₂Se₃ by over half."], "values": {"sites": {"Sb1": {"isomer_shift_mm_per_s": 0.86, "quadrupole_coupling_mm_per_s": -6.98, "Vzz_1e21_V_per_m2": 15.9, "asymmetry": 0.42, "Vzz_axis": "at 78° to its shortest bond (to Rh)"}, "Sb2": {"isomer_shift_mm_per_s": 1.08, "quadrupole_coupling_mm_per_s": -3.62, "Vzz_1e21_V_per_m2": 8.26, "asymmetry": 0.32, "Vzz_axis": "towards a neighbouring Rh"}, "Sb3": {"isomer_shift_mm_per_s": 0.54, "quadrupole_coupling_mm_per_s": -18.58, "Vzz_1e21_V_per_m2": 42.4, "asymmetry": 0.01, "Vzz_axis": "towards a neighbouring Sb"}}, "mean_isomer_shift_mm_per_s": 0.83}, "structure": {"cell": {"a": 12.035, "b": 4.537, "c": 16.285, "beta": 107.84}, "sites": [["Sr", "4i", 0.0249, 0, 0.2378], ["Sr", "4i", 0.1809, 0, 0.0837], ["Sr", "4i", 0.387, 0, 0.3933], ["Rh", "4i", 0.3192, 0, 0.6003], ["Sb", "4i", 0.1312, 0, 0.4572], ["Sb", "4i", 0.2513, 0, 0.7429], ["Sb", "4i", 0.4461, 0, 0.0669]], "relaxed_in": "r²SCAN+rVV10", "starting_structure": "a calculated one from the Alexandria database"}, "ground_state": {"method": "r²SCAN+rVV10", "program": "dft", "energy_above_hull_meV_per_atom": 107, "magnetic_order": "none"}, "notes_on_the_results": {"notes": ["By Löwdin's projections, Sb1's valence shell holds 1.50 s and 3.43 p electrons, of which the p orbital along the axis of Vzz holds 1.07 electrons, and the two across it 1.18 each on average; Sb2's valence shell holds 1.48 s and 3.84 p electrons, of which the p orbital along the axis of Vzz holds 1.21 electrons, and the two across it 1.31 each on average; Sb3's valence shell holds 1.50 s and 3.72 p electrons, of which the p orbital along the axis of Vzz holds 0.94 electrons, and the two across it 1.39 each on average. These counts move charge from anions to cations, so they compare only between sites with like neighbours, and to about 0.03 electron. In our tests such counts followed large changes of a gradient, but not always those of about 10%. In a few test crystals an s electron was worth about −19 mm/s of shift, and a p electron +1."]}, "run_times": {"this_property": ["r²SCAN+rVV10 single point with electric field gradients, 2 runs (14 atoms): 34 s (225 k-points) and 54 s (480 k-points) on 16 vCPUs (Intel Xeon).", "r²SCAN+rVV10 single point (14 atoms, 225 k-points): 15 s on 16 vCPUs (AMD EPYC).", "Together these used 27 vCPU-minutes."]}}